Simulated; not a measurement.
{"formula": "Sn3P2Se6", "space_group": "P-3", "property": "phonon spectrum", "method": {"name": "harmonic phonons by finite displacements in r²SCAN+rVV10", "program": "Our DFT code for the forces and phonopy 4.13 for the interpolation, with our own scripts for the force constants and sums", "known_error": "In our tests of r²SCAN, 11 of 136 crystals with a measured structure had an imaginary mode, and in 7 crystals whose lowest mode was at 20i to 73i cm⁻¹, VASP's lay within 9 cm⁻¹ of it."}, "notes": ["The force constants are from frozen waves at 4 distinct wavevectors, on a superlattice that is at least 13 Å across. The softest waves were calculated again with more k-points.", "The electrons are smeared by 0.15 eV, which weakens any anomaly that comes from the Fermi surface.", "The zone's boundary is listed only where a wave doubles the cell.", "In a metal an imaginary mode can depend on the functional: in our test on a compound without moments, one of about 70i cm⁻¹ in r²SCAN was a real 75 in PBEsol.", "The k-points can move a metal's low modes far: in our tests a denser mesh raised one by half in one metal, and made a large imaginary one real in another.", "The dispersion's lines are in the reciprocal axes of the conventional cell, and run from Γ up to the wave that doubles the primitive cell. A point with * is interpolated, which is least sure for the lowest branches, and can make a real mode imaginary.", "A negative frequency is an imaginary one.", "The values leave out spin–orbit coupling."], "caution": "Some of these results are doubtful; see the notes after them.", "values": {"has_imaginary_modes": true, "most_imaginary_frequency_cm-1": -20, "most_imaginary_at": "M", "highest_frequency_cm-1": 368, "optical_frequencies_at_gamma_cm-1": [42, 45, 49, 49, 51, 51, 65, 66, 66, 71, 71, 77, 87, 87, 106, 111, 111, 116, 132, 132, 134, 134, 177, 182, 327, 327, 331, 331, 367, 368], "frequencies_at_zone_boundary_cm-1": {"M": [-20, 24, 26, 35, 37, 43, 47, 50, 56, 60, 62, 64, 65, 77, 83, 95, 96, 101, 105, 111, 116, 132, 140, 142, 144, 178, 178, 324, 334, 334, 338, 366, 367], "L": [-19, 23, 26, 38, 45, 50, 55, 57, 62, 64, 68, 71, 73, 79, 87, 90, 100, 106, 110, 112, 116, 136, 138, 140, 142, 165, 170, 326, 330, 333, 339, 363, 366], "A": [38, 38, 44, 44, 50, 62, 62, 62, 62, 62, 69, 70, 70, 82, 91, 94, 94, 110, 110, 118, 120, 120, 133, 142, 142, 170, 173, 325, 325, 331, 331, 363, 364]}, "dispersion_cm-1": {"(ζ, 0, 0)": {"ζ = 0": [0, 0, 0, 42, 45, 49, 49, 51, 51, 65, 66, 66, 71, 71, 77, 87, 87, 106, 111, 111, 116, 132, 132, 134, 134, 177, 182, 327, 327, 331, 331, 367, 368], "ζ = 1/4*": [15, 20, 31, 39, 42, 48, 50, 52, 56, 57, 61, 62, 69, 78, 81, 90, 92, 102, 104, 109, 113, 129, 134, 141, 144, 175, 182, 327, 330, 332, 333, 366, 367], "ζ = 1/2": [-20, 24, 26, 35, 37, 43, 47, 50, 56, 60, 62, 64, 65, 77, 83, 95, 96, 101, 105, 111, 116, 132, 140, 142, 144, 178, 178, 324, 334, 334, 338, 366, 367]}, "(ζ, ζ, 0)": {"ζ = 0": [0, 0, 0, 42, 45, 49, 49, 51, 51, 65, 66, 66, 71, 71, 77, 87, 87, 106, 111, 111, 116, 132, 132, 134, 134, 177, 182, 327, 327, 331, 331, 367, 368], "ζ = 1/3*": [22, 22, 32, 42, 42, 42, 49, 49, 53, 61, 61, 63, 70, 80, 80, 95, 95, 100, 105, 105, 109, 139, 139, 141, 145, 178, 178, 327, 334, 334, 339, 366, 366], "ζ = 1/2": [-20, 24, 26, 35, 37, 43, 47, 50, 56, 60, 62, 64, 65, 77, 83, 95, 96, 101, 105, 111, 116, 132, 140, 142, 144, 178, 178, 324, 334, 334, 338, 366, 367]}, "(0, 0, ζ)": {"ζ = 0": [0, 0, 0, 42, 45, 49, 49, 51, 51, 65, 66, 66, 71, 71, 77, 87, 87, 106, 111, 111, 116, 132, 132, 134, 134, 177, 182, 327, 327, 331, 331, 367, 368], "ζ = 1/4*": [24, 24, 30, 47, 47, 50, 58, 58, 63, 63, 67, 70, 70, 79, 80, 91, 91, 109, 111, 111, 124, 124, 125, 140, 140, 173, 177, 326, 326, 331, 331, 365, 366], "ζ = 1/2": [38, 38, 44, 44, 50, 62, 62, 62, 62, 62, 69, 70, 70, 82, 91, 94, 94, 110, 110, 118, 120, 120, 133, 142, 142, 170, 173, 325, 325, 331, 331, 363, 364]}}, "density_of_states": {"bin_width_cm-1": 20, "percent_of_modes": [2, 7, 17, 14, 12, 11, 8, 5, 6, 0, 0, 0, 0, 0, 0, 0, 12, 0, 6], "percent_imaginary": 0.4}, "mean_frequency_cm-1": null, "zero_point_energy_meV_per_atom": null, "vibrational_entropy_J_per_K_mol_atoms": null, "isochoric_heat_capacity_J_per_K_mol_atoms": null}, "structure": {"cell": {"a": 7.235, "c": 6.535}, "sites": [["Sn", "1a", 0, 0, 0], ["Sn", "2d", "1/3", "2/3", 0.3459], ["P", "2d", "1/3", "2/3", 0.8909], ["Se", "6g", 0.0909, 0.3627, 0.7272]], "relaxed_in": "r²SCAN+rVV10", "starting_structure": "a calculated one from the Alexandria database"}, "ground_state": {"method": "r²SCAN+rVV10", "program": "our DFT code", "energy_above_hull_meV_per_atom": 151, "magnetic_order": "none"}, "notes_on_the_results": {"notes": ["There are imaginary modes at 2 of the 4 wavevectors that were calculated. The lowest calculated mode is 20i cm⁻¹ at M. It has 70% of its kinetic energy on Se and 27% on Sn, and moves the atoms mostly perpendicular to c. Se moves furthest. So the crystal, as calculated, would probably distort at 0 K, unless zero-point motion prevents it. Heat can make such a structure stable, which harmonic phonons can't show.", "The sums over the modes don't count as values, since they need every mode to be real. With every imaginary mode, which is 0.4% of all, taken as a real one of the same size, the sums over the zone give a mean frequency of 133 cm⁻¹, a zero-point energy of 24.7 meV per atom, and at 298 K an entropy of 44.3 and a heat capacity of 23.7 J/(K·mol of atoms). The lowest gap in the spectrum runs from 149 to 165 cm⁻¹.", "It's calculated as a metal, without LO–TO splitting, so if the real crystal has a gap, the top of each band of modes may be too low.", "The remaining notes are on the crystal's structure and ground state.", "The ground state's bands, in r²SCAN+rVV10, touch or overlap only slightly, and that functional can close a real gap."]}, "run_times": {"this_property": ["Our DFT code, r²SCAN+rVV10 single point, 92 runs: from 13 s (11 atoms, 216 k-points) to 3.6 min (22 atoms, 288 k-points) on 16 vCPUs, summing to 2.4 h.", "phonopy, phonon spectrum and thermal properties from given force constants (11 atoms): 2 s on 4 vCPUs (Intel Xeon).", "phonopy, phonon density of states from given force constants (11 atoms): 2 s on 4 vCPUs (Intel Xeon).", "phonopy, phonon dispersion from given force constants (11 atoms): 1 s on 4 vCPUs (Intel Xeon).", "Together these used 38 vCPU-hours."]}}